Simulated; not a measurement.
{"formula": "CsKHg2SbAs", "space_group": "P3m1", "property": "band gap", "method": {"name": "HSE06, without phonons or spin–orbit coupling, but for the values that name the coupling", "program": "dft", "known_error": "In our tests HSE06 closed several narrow gaps, of up to 0.3 eV, and an optical one of 0.75 eV. A zero can also be false where the real crystal has a lower symmetry."}, "caution": "The crystal's structure or ground state is in some doubt; see the notes after the results.", "structure": {"cell": {"a": 4.717, "c": 10.58}, "sites": [["Cs", "1a", 0, 0, 0], ["K", "1a", 0, 0, 0.4773], ["Hg", "1b", "1/3", "2/3", 0.2627], ["Hg", "1c", "2/3", "1/3", 0.7048], ["Sb", "1b", "1/3", "2/3", 0.7248], ["As", "1c", "2/3", "1/3", 0.2566]], "relaxed_in": "r²SCAN+rVV10", "starting_structure": "a calculated one from the Open Quantum Materials Database"}, "values": {"band_gap_eV": 0.0, "band_gap_with_spin_orbit_eV": 0.0}, "ground_state": {"method": "r²SCAN+rVV10", "program": "dft", "energy_above_hull_meV_per_atom": 22, "band_gap_eV": 0.0, "band_gap_with_spin_orbit_eV": 0.0, "magnetic_order": "none"}, "notes_on_the_results": {"notes": ["The bands touch, cross or nearly do, so any gap is under 0.05 eV.", "The band edges aren't followed once the gap has closed, so how far the bands overlap or have crossed is unknown.", "When HSE06 is made self-consistent with spin–orbit coupling, any gap is still under 0.05 eV.", "The remaining notes are on the crystal's structure and ground state.", "The ground state's bands, in r²SCAN+rVV10, touch or overlap only slightly, and that functional can close a real gap.", "Spin–orbit coupling takes the ground state's density of states at the Fermi level from 0.07 to 0.12 per eV per atom."]}, "run_times": {"this_property": ["HSE06 single point with band energies, 2 runs (6 atoms, 72 k-points, bands at 3 k-points): 28 to 39 s each on 16 vCPUs.", "HSE06+SOC single point with band energies, 3 runs (6 atoms, 72 k-points): from 6.2 min (bands at 8 k-points) to 9.2 min (bands at 11 k-points) on 16 vCPUs (Intel Xeon), summing to 22 min.", "Together these used 6.1 vCPU-hours."]}}